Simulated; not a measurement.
{"material": "Ni₂In with Ag on 3 of 16 Ni sites and Al on 2 of 8 In sites", "family": "alloyed compounds of solder joints and wire bonds", "design": {"compound": "Ni2In", "pad_additive": "Ag", "pad_percent": 20, "solder_additive": "Al", "solder_percent": 30}, "formula": "Ni13Ag3In6Al2", "started_from": "a measured structure of the plain compound (source paper unknown; Crystallography Open Database 7063465)", "space_group_of_that_start": "P6_3/mmc", "method": "r²SCAN, at 0 K, with the cell and atoms relaxed and without spin–orbit coupling", "check_against_measurements": {"summary": "For plain compounds the change of volume passed its check against diffraction, where differences between two missed by 1.6 percentage points (root mean square, 106 crystals), or 2.1 for those of Fe and Co (19). So did an additive's effect on it in alloys without Fe or Co, missing by 0.8 in 10 series. The heat was compared with calorimetry on 52 crystals, and on 11 additions, whose effects it missed by 3.7 kJ for each mole of atoms, against a bar of 2.5, and the energy above rivals is unchecked.", "properties": {"change of volume": {"bar": "missed, with an error in an additive's effect of 1.01 percentage points in alloys with Fe or Co, the only ones that missed, against a bar of 1 and 1.7 for predicting no change", "least_change_taken_as_resolved": "2.2 percentage points"}, "heat of reaction": {"bar": "missed, with an error in a change of 11 kJ for each mole of atoms, against a bar of 8 and 27 for predicting no change", "least_change_taken_as_resolved": "11.1 kJ/mol of atoms"}}}, "warnings": "The compound is in the lowest of the ordered structures that were tried, which isn't always the one that is known, and it may form only when hot or under pressure. Most measured compounds of Cu, Ni, Fe and Co give out more heat than is calculated, so a positive heat needn't mean that one doesn't form. The rivals are the elements and a list of binary compounds, calculated in the same way, with no solid solutions or ternary compounds. Phonons aren't tested.", "volume_change_on_forming_from_the_solid_elements_percent": -12.52, "heat_of_formation_kJ_per_mole_of_atoms": -11.44, "energy_above_its_rivals_kJ_per_mole_of_atoms": 12.94, "rivals_lowest_mixture_by_shares_of_the_atoms": {"Ni": 0.042, "Ag": 0.125, "Ni3Al": 0.333, "NiIn": 0.5}, "largest_move_of_an_atom_on_relaxing_angstrom": 0.62, "largest_strain_of_the_cells_shape_percent": 0.8, "passes_the_test_of_stability": false, "test_of_stability": "On relaxing, no atom moves by over 0.6 Å and the cell's shape strains by at most 12%. The crystal also lies at most 5 kJ for each mole of atoms above its rivals, or, if the compound without additives already lies above its own rivals, at most 5 kJ more than that.", "volume_cubic_angstrom_per_atom": 13.78, "density_g_per_cm3": 9.186, "structure_before_relaxing": {"cell_angstrom": [[6.757, 0.0, 0.0], [-1.342, 6.6224, 0.0], [-2.7075, -3.3112, 7.4083]], "symbols": ["Ag", "Ni", "Ni", "Ni", "Al", "In", "Ag", "Ni", "Ni", "Ni", "In", "Al", "Ag", "Ni", "Ni", "Ni", "In", "In", "Ni", "Ni", "Ni", "Ni", "In", "In"], "fractional_positions": [[0.0, 0.0, 0.0], [0.25, 0.75, 0.0], [0.29167, 0.04167, 0.33333], [0.70833, 0.95833, 0.16667], [0.54167, 0.79167, 0.33333], [0.45833, 0.20833, 0.16667], [0.0, 0.0, 0.5], [0.25, 0.75, 0.5], [0.29167, 0.04167, 0.83333], [0.70833, 0.95833, 0.66667], [0.54167, 0.79167, 0.83333], [0.45833, 0.20833, 0.66667], [0.5, 0.5, 0.0], [0.75, 0.25, 0.0], [0.79167, 0.54167, 0.33333], [0.20833, 0.45833, 0.16667], [0.04167, 0.29167, 0.33333], [0.95833, 0.70833, 0.16667], [0.5, 0.5, 0.5], [0.75, 0.25, 0.5], [0.79167, 0.54167, 0.83333], [0.20833, 0.45833, 0.66667], [0.04167, 0.29167, 0.83333], [0.95833, 0.70833, 0.66667]]}, "structure_after_relaxing": {"cell_angstrom": [[6.7959, -0.0026, 0.0243], [-1.352, 6.609, -0.0054], [-2.6955, -3.304, 7.3546]], "symbols": ["Ag", "Ni", "Ni", "Ni", "Al", "In", "Ag", "Ni", "Ni", "Ni", "In", "Al", "Ag", "Ni", "Ni", "Ni", "In", "In", "Ni", "Ni", "Ni", "Ni", "In", "In"], "fractional_positions": [[0.0, 0.0, 0.0], [0.26086, 0.75687, 0.01692], [0.27956, 0.08942, 0.35494], [0.72266, 0.93011, 0.17763], [0.50349, 0.83935, 0.33839], [0.48454, 0.18633, 0.16887], [-0.0, 0.0, 0.5], [0.27446, 0.75465, 0.49914], [0.27734, 0.06989, 0.82237], [0.72044, 0.91058, 0.64506], [0.51546, 0.81367, 0.83113], [0.49651, 0.16065, 0.66161], [0.5, 0.5, 0.0], [0.73914, 0.24313, -0.01692], [0.72866, 0.59485, 0.34337], [0.26156, 0.46215, 0.19048], [0.00674, 0.32861, 0.33272], [0.98219, 0.68209, 0.16718], [0.5, 0.5, 0.5], [0.72554, 0.24535, 0.50086], [0.73844, 0.53785, 0.80952], [0.27134, 0.40515, 0.65663], [0.01781, 0.31791, 0.83282], [0.99326, 0.67139, 0.66728]]}, "additives_sites": "One ordered arrangement, the lowest that the learned potential PET-MAD found on relaxing candidates. It also gave the starting volume.", "run_times": ["search of arrangements with the learned potential PET-MAD (24 atoms): 114 s on 16 vCPUs (AMD EPYC).", "r²SCAN relaxation of the cell (24 atoms): 1,136 s on 16 vCPUs (AMD EPYC).", "r²SCAN relaxation of the cell (24 atoms): 173 s on 60 vCPUs (AMD EPYC).", "r²SCAN bands in the DFT code (24 atoms): 44 s on 60 vCPUs (AMD EPYC)."]}